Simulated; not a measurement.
{"formula": "Fr2LiAmBr6", "space_group": "Fm-3m", "property": "electric field gradients and quadrupole couplings", "method": {"name": "r²SCAN+rVV10", "program": "dft", "known_error": "In our tests on 74 crystals, none a known magnet or with a U, 83 quadrupole couplings lay typically 10% from the measured ones, but small ones can be far off, and in four salts with nearly degenerate d orbitals Fe's Mössbauer splittings were mostly 1.6 to 3 times too large."}, "notes": ["The gradients are for atoms at rest. Vzz is the tensor's principal value of largest size. A coupling is the size of eQVzz/h, for the isotope's tabulated quadrupole moment Q (Stone, IAEA, INDC(NDS)-0833, 2021).", "Spin–orbit coupling is left out, which can move the gradients at and beside Am. In our tests it moved some heavy elements' by next to nothing, and Bi's in Bi₂Se₃ by over half.", "We haven't compared a gradient at Fr with measurement, so the known error doesn't cover it.", "The gradients are those of the magnetic state, whose order, uneven filling of the orbitals or slight distortion can give a site a gradient or an asymmetry that the structure's symmetry forbids. Where it makes a site's atoms differ, the largest is given. An NQR line leaves out the hyperfine field of that order, which would split it.", "The remaining notes are on the crystal's structure and ground state.", "Nearly all the compounds of Am and Fr from which the hull is built are copies of like elements' compounds, so a missing competing phase is likelier than usual.", "A partly filled 5f shell has several states in r²SCAN, and a calculation can end in one that is up to 0.1 eV per atom above the lowest, with another gap and another ranking of the magnetic orders. In our tests against measurement, r²SCAN bound trivalent americium too weakly, by about 0.8 eV for each Am atom, and tetravalent by 0.4. So it can make americium divalent where it really isn't.", "The ground state's moments on americium are the spins alone, without the orbital moments that spin–orbit coupling brings. In trivalent americium, the usual kind, the orbital moment cancels the spin, so americium may really have no moment.", "r²SCAN puts the filled 5f levels of americium too high and the empty ones too low, so the real gap may be much wider than r²SCAN's, as it was by 1.5 to 2 eV in our tests of three dioxides.", "r²SCAN+rVV10 can choose the wrong magnetic order, or give one to a crystal that really has none."], "caution": "The crystal's structure or ground state is in some doubt; see the notes after the results.", "structure": {"cell": {"a": 11.124}, "sites": [["Fr", "8c", 0.25, 0.25, 0.25], ["Li", "4a", 0, 0, 0], ["Am", "4b", 0.5, 0.5, 0.5], ["Br", "24e", 0.2444, 0, 0]], "relaxed_in": "r²SCAN+rVV10", "starting_structure": "a guess, made by putting other elements into another crystal's structure, with its cell estimated from like compounds, by learned potentials and a fit to DFT's volumes"}, "values": {"sites": {"Fr": {"Vzz_1e21_V_per_m2": -0.63, "asymmetry": 0.0}, "Li": {"Vzz_1e21_V_per_m2": 0.0}, "Am": {"Vzz_1e21_V_per_m2": null}, "Br": {"Vzz_1e21_V_per_m2": 9.52, "asymmetry": 0.15, "Vzz_axis": "along its bonds to Am and Li", "isotope": "79Br", "quadrupole_coupling_size_MHz": 71.1, "highest_NQR_line_MHz": 35.7}}}, "ground_state": {"method": "r²SCAN+rVV10", "program": "dft", "energy_above_hull_meV_per_atom": 0, "magnetic_order": "ferromagnetic", "kind_of_order_is_decided_in_this_method": false}, "notes_on_the_results": {"notes": ["In 10²¹ V/m², Vzz comes out as +1.51 (asymmetry 0.00) at Am. That isn't given as a value, since the f shell may be partly filled, and this calculation can't be relied on for which of its orbitals are filled.", "Among the atoms of Br, Vzz lies along 3 different directions.", "By Löwdin's projections, Br's p orbital along the axis of Vzz holds 1.78 electrons, and the two across it 1.87 each on average. These counts move charge from anions to cations, so they compare only between sites with like neighbours, and to about 0.03 electron. In our tests an imbalance of under 0.2 electron followed the gradient poorly.", "The remaining notes are on the crystal's structure and ground state.", "A distortion to a lower symmetry strains the crystal by up to 0.9% and shifts atoms by up to 0.02 Å, which is averaged out in the structure that is given."]}, "run_times": {"this_property": ["r²SCAN+rVV10 single point with electric field gradients (10 atoms, 5×5×5 k-mesh, spin-polarised): 26 s on 16 vCPUs (Intel Xeon).", "r²SCAN+rVV10 single point (10 atoms, 5×5×5 k-mesh, spin-polarised): 39 s on 16 vCPUs (Intel Xeon).", "Together these used 17 vCPU-minutes."]}}